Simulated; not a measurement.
{"formula": "CsAg5Te3", "space_group": "P4_2/mnm", "property": "a calculation that gave no result", "of": "the paramagnet's gap, local moments and mass enhancement, from its d electrons' repulsion", "method": {"name": "DFT+DMFT, starting from the crystal as relaxed in r²SCAN+rVV10", "program": "Quantum ESPRESSO 7.5", "settings": {"double_counting": "fixed", "kelvin": 600, "anion_u": true}, "in_general": "Dynamical mean-field theory solves open d shells' density–density repulsion by quantum Monte Carlo, without magnetic order, spin–orbit coupling or correlations between atoms. It starts from DFT, with a fixed U lowering anions' p levels. U is from linear response (±0.5 eV), and J 70% of the atom's. Gaps are mostly within 1 eV of measurement (Fe₂O₃'s is nearly doubled), γ within about threefold. Some Mott insulators stay metallic. Its bands are r²SCAN's, or PBEsol's if that loop fails, lets a d count run away or loses a high spin. In our tests its gaps on r²SCAN's and PBEsol's bands differed by up to about 0.8 eV, either way. On r²SCAN's its γ was lower in 9 of 10 metals, typically by 15%, and so further below measurement in 8. On r²SCAN's bands over a third of the high-spin oxides of Mn, Fe and Co didn't settle, and so got no values. On PBEsol's, the fluoride MnF₂'s gap is 2 to 4 eV too narrow. Quantum ESPRESSO gives the bands and U. TRIQS gives the orbitals and lattice sums, and w2dynamics the Monte Carlo, which TRIQS repeats. Our own scripts run the loop, fit the self-energy, and derive gaps, masses and γ."}, "notes": ["Its times may leave out other runs that it had begun."], "structure": {"cell": {"a": 14.619, "c": 4.547}, "sites": [["Cs", "4f", 0.1114, 0.1114, 0], ["Ag", "4g", 0.1802, 0.8198, 0], ["Ag", "8i", 0.0143, 0.3977, 0], ["Ag", "8i", 0.211, 0.415, 0], ["Te", "4f", 0.3998, 0.3998, 0], ["Te", "8i", 0.1765, 0.6146, 0]], "relaxed_in": "r²SCAN+rVV10", "starting_structure": "a measured one from the Crystallography Open Database"}, "notes_on_the_results": {"notes": ["In PBEsol without spin, the d shells of Ag1, Ag2 and Ag3 have under 0.25 states in the nearest 1.5 eV of the filled bands or of the empty ones. That is this method's cut-off, so it finds no open shell to correlate."]}, "run_times": {"this_calculation": ["Quantum ESPRESSO, PBEsol ground state with its orbital projections (36 atoms): 16 min on 16 vCPUs (AMD EPYC)."]}}